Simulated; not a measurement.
{"formula": "Rb2LaCu3F12", "space_group": "R-3m", "property": "relaxed structure and formation energy", "method": {"name": "r²SCAN", "program": "dft", "known_error": "On oxides and halides in our tests, it missed measured formation enthalpies by 0.07 eV per atom and volumes by 1% on average. Its competing phases and elements may have used any of our builds. Put on one zero, their energies agreed within 0.13 meV per atom in nine of ten, but about one magnetic run in fifty ended in another state."}, "notes": ["A learned potential took the relaxation's first steps, and DFT finished it. No distortion of lower symmetry was looked for, except any that an order of spins or orbitals brings, so the crystal may be unstable against one.", "The hull is built from a list of measured and predicted phases of these elements, in the same method. Most of those were relaxed by a learned potential and then loosely by DFT, which in a few left the potential's cell as it was.", "In our tests the cohesive energies of 22 transition metals missed by 0.4 eV per atom on average, and a compound carries its elements' errors in proportion.", "A label such as F1 counts that element's sites, in the structure's order.", "The formation energy is relative to bcc Rb, double hcp La, fcc Cu and F₂ molecules.", "Our list of phases has no other structure of this formula, so none was compared.", "Without a U, r²SCAN can turn an insulating oxide or halide with moments into a metal.", "r²SCAN can give a metal moments that are too large, or that the real one lacks, and can choose the wrong order."], "caution": "Some of these results are doubtful; see the notes after them.", "values": {"formation_energy_eV_per_atom": -2.687, "energy_above_hull_meV_per_atom": 33, "cohesive_energy_eV_per_atom": 4.22, "band_gap_eV": 0.0, "states_at_fermi_level_per_eV_per_atom": 0.05, "unenhanced_sommerfeld_coefficient_mJ_per_K2_per_mol_of_atoms": 0.11, "density_g_per_cm3": 4.55, "volume_Å3_per_atom": 14.77, "magnetic_order": "ferromagnetic", "kind_of_order_is_decided_in_this_method": false, "net_moment_μB_per_formula_unit": 4.0, "dimensions_of_bonding": 3, "is_polar": false, "nearest_neighbours_Å": {"Cu–F": 1.88, "La–F": 2.47, "Rb–F": 2.69}, "neighbours": {"Rb": "9 F (3 at 2.69, 3 at 3.09 and 3 at 3.46 Å) and 1 Rb at 3.42 Å [6 more F at 3.80 Å]", "La": "12 F (6 at 2.47 and 6 at 2.82 Å) [distorted LaF₁₂ icosahedron]", "Cu": "6 F (2 at 1.88 and 4 at 1.99 Å) [CuF₆ octahedron, angles 83 to 97°]", "F1": "2 Cu at 1.99 Å (144° apart), 1 La at 2.82 Å and 2 Rb at 3.09 and 3.46 Å", "F2": "1 Cu at 1.88 Å, 1 La at 2.47 Å and 1 Rb at 2.69 Å"}, "shortest_distances_of_other_pairs_Å": {"La–Cu": 3.45, "Cu–Cu": 3.79}, "lowest_mixture_of_other_formulas": [{"formula": "RbCu2F6", "space_group": "Fd-3m", "share_of_atoms": 0.5, "formation_energy_eV_per_atom": -2.114, "structure_is_from": "Alexandria"}, {"formula": "RbCuF3", "space_group": "I4/mcm", "share_of_atoms": 0.278, "formation_energy_eV_per_atom": -2.38, "structure_is_from": "the Materials Project"}, {"formula": "LaF3", "space_group": "P-3c1", "share_of_atoms": 0.222, "formation_energy_eV_per_atom": -4.508, "structure_is_from": "the Materials Project"}], "energy_above_that_mixture_meV_per_atom": 33}, "structure": {"cell": {"a": 7.58, "c": 16.031}, "sites": [["Rb", "6c", 0, 0, 0.3935], ["La", "3a", 0, 0, 0], ["Cu", "9d", 0.5, 0, 0.5], ["F", "18h", 0.1216, 0.8784, 0.1446], ["F", "18h", 0.155, 0.845, 0.7165]], "relaxed_in": "r²SCAN", "before_relaxation": {"source": "a calculated one from the Alexandria database", "space_group": "R-3m", "cell": {"a": 7.662, "c": 16.442}, "sites": [["Rb", "6c", 0, 0, 0.3909], ["La", "3a", 0, 0, 0], ["Cu", "9d", 0.5, 0, 0.5], ["F", "18h", 0.1227, 0.8773, 0.1467], ["F", "18h", 0.1583, 0.8417, 0.7161]]}}, "notes_on_the_results": {"notes": ["The states at the Fermi level are averaged over about 0.1 eV. Its bands overlap so little that this average may be what gives it most of them, so they and the Sommerfeld coefficient are only rough.", "Through its 12 F, La shares faces with 6 Cu. Through its 6 F, Cu shares faces with 2 La, and corners with 4 Cu (Cu–F–Cu 144°). That count leaves out Rb.", "The magnetic order is undecided, since the lowest states are too close to rank with confidence.", "Any gap is under 0.05 eV, as the valence and conduction bands touch or nearly do. They are at most 0.01 eV apart."]}, "run_times": {"relaxation_and_ground_state": ["The learned potential PET-MAD, first guess at the structure, which DFT may not use (18 atoms): 12 s on 4 vCPUs (AMD EPYC).", "r²SCAN single point, 4 runs (18 atoms): from 9 s (98 k-points, light settings) to 25 s (98 k-points, spin-polarised, light settings) on 4 vCPUs (Intel Xeon), summing to 68 s.", "r²SCAN single point, 14 runs (spin-polarised): from 11 s (36 atoms, 49 k-points, light settings) to 2.3 min (72 atoms, 100 k-points) on 16 vCPUs (Intel Xeon), summing to 10 min.", "r²SCAN relaxation, 3 runs (spin-polarised): from 29 s (18 atoms, 80 k-points, 6 steps) to 1.8 min (72 atoms, 24 k-points, 7 steps) on 16 vCPUs (Intel Xeon), summing to 3.2 min.", "r²SCAN single point with band energies, 5 runs (18 atoms, 400 k-points, spin-polarised): from 17 s (bands at 12 k-points) to 66 s (bands at 362 k-points) on 16 vCPUs (Intel Xeon), summing to 3.1 min.", "Together these used 4.5 vCPU-hours."]}}